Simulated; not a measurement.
{"formula": "RbRuBrCl6", "space_group": "P1", "property": "electric field gradients and quadrupole couplings", "method": {"name": "r²SCAN+rVV10", "program": "dft", "known_error": "In our tests on 74 crystals, none a known magnet or with a U, 83 quadrupole couplings lay typically 10% from the measured ones, but small ones can be far off, and in four salts with nearly degenerate d orbitals Fe's Mössbauer splittings were mostly 1.6 to 3 times too large."}, "notes": ["The gradients are for atoms at rest. Vzz is the tensor's principal value of largest size. A coupling is the size of eQVzz/h, for the isotope's tabulated quadrupole moment Q (Stone, IAEA, INDC(NDS)-0833, 2021). A site's number counts its element's sites in the structure's order.", "The gradients are those of the magnetic state, whose order, uneven filling of the orbitals or slight distortion can give a site a gradient or an asymmetry that the structure's symmetry forbids. Where it makes a site's atoms differ, the largest is given. An NQR line leaves out the hyperfine field of that order, which would split it.", "The remaining notes are on the crystal's structure and ground state.", "Without a U, the gap in r²SCAN+rVV10 of a compound with moments on an open d shell can be several times too narrow.", "r²SCAN+rVV10 can choose the wrong magnetic order, or give one to a crystal that really has none."], "caution": "Some of these results are doubtful; see the notes after them.", "structure": {"cell": {"a": 6.88, "b": 6.951, "c": 6.731, "alpha": 68.05, "beta": 59.77, "gamma": 74.29}, "sites": [["Rb", "1a", 0, 0, 0], ["Ru", "1a", 0.3029, 0.3166, 0.1737], ["Br", "1a", 0.5485, 0.8231, 0.6122], ["Cl", "1a", 0.0086, 0.1231, 0.4734], ["Cl", "1a", 0.1104, 0.4587, 0.946], ["Cl", "1a", 0.1688, 0.5872, 0.338], ["Cl", "1a", 0.4799, 0.0363, 0.0226], ["Cl", "1a", 0.5107, 0.1947, 0.4059], ["Cl", "1a", 0.627, 0.4875, 0.8544]], "relaxed_in": "r²SCAN+rVV10", "starting_structure": "a calculated one from the Alexandria database"}, "values": {"sites": {"Rb": {"Vzz_1e21_V_per_m2": -1.46, "asymmetry": 0.9, "isotope": "87Rb", "quadrupole_coupling_size_MHz": 4.71, "highest_NQR_line_MHz": 2.65}, "Ru": {"Vzz_1e21_V_per_m2": 13.4, "asymmetry": 0.11, "isotope": "101Ru", "quadrupole_coupling_size_MHz": 149, "highest_NQR_line_MHz": 44.5}, "Br": {"Vzz_1e21_V_per_m2": 118, "asymmetry": 0.05, "isotope": "79Br", "quadrupole_coupling_size_MHz": 880, "highest_NQR_line_MHz": 440}, "Cl1": {"Vzz_1e21_V_per_m2": 21.0, "asymmetry": 0.29, "Vzz_axis": "towards a neighbouring Ru", "isotope": "35Cl", "quadrupole_coupling_size_MHz": 41.5, "highest_NQR_line_MHz": 21.0}, "Cl2": {"Vzz_1e21_V_per_m2": 20.8, "asymmetry": 0.39, "Vzz_axis": "towards a neighbouring Ru", "isotope": "35Cl", "quadrupole_coupling_size_MHz": 41.0, "highest_NQR_line_MHz": 21.0}, "Cl3": {"Vzz_1e21_V_per_m2": 16.3, "asymmetry": 0.1, "Vzz_axis": "towards a neighbouring Ru", "isotope": "35Cl", "quadrupole_coupling_size_MHz": 32.2, "highest_NQR_line_MHz": 16.1}, "Cl4": {"Vzz_1e21_V_per_m2": 16.6, "asymmetry": 0.28, "Vzz_axis": "towards a neighbouring Ru", "isotope": "35Cl", "quadrupole_coupling_size_MHz": 32.8, "highest_NQR_line_MHz": 16.6}, "Cl5": {"Vzz_1e21_V_per_m2": 20.2, "asymmetry": 0.84, "Vzz_axis": "at 44° to its shortest bond (to Ru)", "isotope": "35Cl", "quadrupole_coupling_size_MHz": 39.9, "highest_NQR_line_MHz": 22.2}, "Cl6": {"Vzz_1e21_V_per_m2": 22.3, "asymmetry": 0.94, "Vzz_axis": "at 50° to its shortest bond (to Ru)", "isotope": "35Cl", "quadrupole_coupling_size_MHz": 44.0, "highest_NQR_line_MHz": 25.0}}}, "ground_state": {"method": "r²SCAN+rVV10", "program": "dft", "energy_above_hull_meV_per_atom": 55, "magnetic_order": "antiferromagnetic"}, "notes_on_the_results": {"notes": ["By Löwdin's projections, Cl1's p orbital along the axis of Vzz holds 1.57 electrons, and the two across it 1.93 each on average; Cl2's p orbital along the axis of Vzz holds 1.56 electrons, and the two across it 1.92 each on average; Cl6's p orbital along the axis of Vzz holds 1.48 electrons, and the two across it 1.85 each on average. These counts move charge from anions to cations, so they compare only between sites with like neighbours, and to about 0.03 electron. In our tests such counts followed large changes of a gradient, but not always those of about 10%.", "Where the asymmetry is near 1, Vzz's sign and axis say little.", "The remaining notes are on the crystal's structure and ground state.", "The crystal's relaxation moved far from the starting structure.", "The ground state leaves out spin–orbit coupling, which is strong on Ru, and can change or remove the moments, and with them the order and any gap."]}, "run_times": {"this_property": ["r²SCAN+rVV10 single point with electric field gradients (18 atoms, 90 k-points, spin-polarised): 1.7 min on 16 vCPUs (Intel Xeon).", "r²SCAN+rVV10 single point (18 atoms, 90 k-points, spin-polarised): 1.8 min on 16 vCPUs (Intel Xeon).", "Together these used 57 vCPU-minutes."]}}